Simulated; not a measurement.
{"formula": "LiBi(CO3)2", "space_group": "R-3", "property": "refractive index and optical absorption", "method": {"name": "r²SCAN with spin–orbit coupling, by independent particles, with the shift that would give HSE06's gap without the coupling, and without excitons, local fields or phonons", "program": "dft", "known_error": "In our tests it missed 15 measured gaps of compounds of Tl, Pb or Bi by 0.4 eV on average, mostly too low, and eight refractive indices were 4% too high."}, "notes": ["Each transition is smeared by 0.1 eV, which limits how well an onset is placed.", "Local fields, which are strong in a molecule or a molecular ion, would lower the index most along its bonds, and can halve the birefringence, though they hardly changed a carbonate's.", "The remaining notes are on the crystal's structure and ground state.", "With spin–orbit coupling a gap in r²SCAN is usually too narrow, so it needn't be nearer the real one than the gap without."], "structure": {"cell": {"a": 4.887, "c": 15.904}, "sites": [["Li", "3a", 0, 0, 0], ["Bi", "3b", 0, 0, 0.5], ["C", "6c", 0, 0, 0.2541], ["O", "18f", 0.0391, 0.2806, 0.7467]], "relaxed_in": "r²SCAN", "starting_structure": "a calculated one, made by putting other elements into a structure from the Materials Project or the Crystallography Open Database and relaxing it with the learned potential PET-OMat"}, "values": {"refractive_index_at_long_wavelengths": 1.96, "electronic_permittivity": 3.84, "refractive_index_at_589_nm": 2.02, "refractive_index_at_589_nm_by_polarisation": {"across c": 2.11, "along c": 1.84}, "birefringence_at_long_wavelengths": 0.247, "birefringence_at_589_nm": 0.271, "abbe_number": 21, "onset_of_direct_absorption_at_1_per_μm_eV": 4.43, "onset_above_band_gap_eV": 0.09, "onset_of_direct_absorption_at_10_per_μm_eV": 4.43, "direct_absorption_at_589_nm_per_μm": 0, "efficiency_of_an_ideal_solar_cell_0.5_μm_thick_by_direct_absorption_percent": 0.0}, "ground_state": {"method": "r²SCAN", "program": "dft", "energy_above_hull_meV_per_atom": 0, "magnetic_order": "none"}, "notes_on_the_results": {"notes": ["Every transition is moved up by 0.90 eV, which without the coupling would make the least direct gap 5.35 eV, as in HSE06. The coupling narrows r²SCAN's least direct gap by 0.93 eV, to 3.52 eV, which the shift makes 4.43 eV. It narrows r²SCAN's band gap by 0.84 eV, and the same change turns the 5.18 eV in HSE06 into 4.33 eV.", "Up to 11 eV, the mean ε₂, smoothed by 0.1 eV, has 6 peaks, of which the lowest in energy and the most prominent are 5.4 at 4.6 eV, 2.8 at 5.2 eV, 4.7 at 6.4 eV and 4.6 at 8.9 eV.", "Without the coupling, by the same functional and shift, absorption would reach 1 per μm at 5.35 eV, which is 0.17 eV above its band gap of 5.18 eV; the index at 589 nm would be 1.96; the Abbe number would be 30.1; a film's efficiency would be 0.0%.", "The remaining notes are on the crystal's structure and ground state.", "Without spin–orbit coupling, a wide gap in r²SCAN of an oxide of Bi is typically within about 10% of the measured edge of absorption."]}, "run_times": {"this_property": ["r²SCAN single point (10 atoms, 98 k-points): 4 s on 4 vCPUs (AMD EPYC).", "HSE06 single point with band energies (10 atoms, 4×4×4 k-mesh, bands at 3 k-points): 12 s on 16 vCPUs (AMD EPYC).", "r²SCAN+SOC single point with band energies (10 atoms, 98 k-points, with a search for the band edges over many further k-points): 6 s on 16 vCPUs (AMD EPYC).", "r²SCAN+SOC single point with independent-particle optics (10 atoms, 196 k-points, 12,544-point k-mesh for the optics, 116 bands): 7.8 min on 16 vCPUs (AMD EPYC).", "r²SCAN single point with independent-particle optics (10 atoms, 196 k-points, 12,544-point k-mesh for the optics, 58 bands): 51 s on 16 vCPUs (AMD EPYC).", "r²SCAN single point with independent-particle optics (10 atoms, 196 k-points, 58 bands, k·p interpolation between the k-points): 17 s on 4 vCPUs (AMD EPYC).", "Together these used 2.4 vCPU-hours."]}}